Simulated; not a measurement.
{"formula": "La2WO6", "space_group": "Pmn2_1", "property": "large polarons", "method": {"name": "r²SCAN, by Fröhlich's model and Feynman's solution of it, from the band masses, the Born charges and the vibrations at Γ", "program": "dft", "known_error": "In our tests on six simple semiconductors and halides, the electrons' coupling lay within 20% of the value that follows from measurements in five (listed by Devreese, arXiv:cond-mat/0004497) and was half of it in CuCl (whose measured phonon we took from memory), and holes, edges of d or f bands and compounds of Pb, Bi or Po weren't tested."}, "notes": ["Spin–orbit coupling is left out. Where an edge is made of the levels of W, other than s levels, it can change that carrier's mass severalfold, and the other values change with the mass.", "Masses are in electron masses, at the polar phonons' energy from each band edge, and α is the Fröhlich coupling. The model leaves out short-range forces, which can trap a carrier whatever its α.", "Here k is in the reciprocal vectors of the cell that is given.", "The remaining notes are on the crystal's structure and ground state.", "A real form can lie above another if it is made at high pressure or temperature. DFT can also misrank two forms, as r²SCAN puts rutile above anatase, and hcp Co above bcc.", "In a wide-gap oxide of Ti, V, Nb, Ta, Mo or W, the gap in r²SCAN is typically 0 to 15% below the measured edge of absorption, by our tests."], "values": {"electron_frohlich_coupling": 3.63, "electron_polaron_binding_meV": 241, "electron_polaron_mass_m_e": 4.4, "hole_frohlich_coupling": null, "hole_polaron_binding_meV": null, "hole_polaron_mass_m_e": null, "mean_longitudinal_polar_phonon_meV": 63}, "structure": {"cell": {"a": 16.578, "b": 8.89, "c": 5.529}, "sites": [["La", "2a", 0, 0.0371, 0], ["La", "2a", 0, 0.7106, 0.4158], ["La", "4b", 0.1598, 0.0059, 0.5065], ["La", "4b", 0.1811, 0.3411, 0.0371], ["W", "2a", 0, 0.2492, 0.5205], ["W", "4b", 0.1682, 0.7299, 0.989], ["O", "2a", 0, 0.0077, 0.5414], ["O", "2a", 0, 0.4482, 0.5373], ["O", "4b", 0.0794, 0.2117, 0.2743], ["O", "4b", 0.0837, 0.2139, 0.7565], ["O", "4b", 0.0957, 0.874, 0.17], ["O", "4b", 0.0996, 0.7709, 0.7283], ["O", "4b", 0.1108, 0.5828, 0.1494], ["O", "4b", 0.2296, 0.572, 0.8593], ["O", "4b", 0.2416, 0.798, 0.231], ["O", "4b", 0.2449, 0.8608, 0.7701]], "relaxed_in": "r²SCAN", "starting_structure": "a measured one from the Crystallography Open Database"}, "ground_state": {"method": "r²SCAN", "program": "dft", "energy_above_hull_meV_per_atom": 7, "magnetic_order": "none"}, "notes_on_the_results": {"notes": ["ε∞ is 4.31 and ε₀ is 21.6, and 1/ε∞ − 1/ε₀, as a mean over directions, is 0.185. The longitudinal polar modes that screen most lie between 25 and 94 meV. One mean stands for them only roughly.", "Electrons, at Γ: the conductivity mass is 1.8, and α uses ⟨√m⟩² = 1.7. Summed over the polar modes, α is 3.63, and with a mean phonon of 63 meV the length √(ħ/2mω) is 6.0 Å. The polaron is bound by 241 meV, and its mass is 4.4. By direction and band, the masses run from about 1.1 to 3.6 or more, so one mass stands for them only roughly.", "Holes, at a point near k = (0, 0.25, 0): the conductivity mass is 9.8, and α uses ⟨√m⟩² = 8.2, over 2 bands. Summed over the polar modes, α is 8.03, and with a mean phonon of 63 meV the length √(ħ/2mω) is 2.7 Å. The polaron is bound by 615 meV, and its mass is 460. With the band's anisotropy, the coupling adds to the polaron's mass, to first order, as α = 9.62 would in a round band. The bands' mixing, which is left out, would make the polaron heavier. By direction and band, the masses run from about 2.7 to 31 or more, so one mass stands for them only roughly. The polaron's binding and mass are unsure, since so strongly coupled a carrier may well trap itself and hop, which a large polaron's model doesn't describe. None of these numbers for the holes counts as a value, since in some directions their band turns back short of the energy at which its mass is fitted, so that the fitted masses jump from one direction to the next.", "Each band within 0.12 eV of an edge is calculated out to 0.4 Å⁻¹ from it, and interpolated smoothly between the calculated directions. The conductivity mass is from the carriers' mean squared speed in those bands, by Boltzmann's weights. Their kT is set to two fifths of the phonons' energy, so that a parabolic band's current would be carried at that energy.", "For the coupling and the range of masses, a band is taken as a parabola in each direction, which understates α and the polaron's mass where it flattens further out. Where it doesn't reach the phonons' energy, the parabola is fitted where it comes nearest to that, and is rough. In the coupling, a split-off band counts by its Boltzmann factor at 300 K, or is left out if it's over 0.04 eV away and flat in some direction. A polaron's mass is the conductivity mass times the factor that Feynman's whole solution gives for the ellipsoid that best fits its band.", "The remaining notes are on the crystal's structure and ground state.", "The crystal lies 7 meV per atom above another structure of this formula, one from the Materials Project in space group P2_12_12_1."]}, "run_times": {"this_property": ["r²SCAN DFPT Γ-point phonons, permittivity and Born charges with their ground state (54 atoms, 12 k-points, further k-points of its own for the field's response): 8.0 min on 16 vCPUs (AMD EPYC).", "r²SCAN single point with band energies, 2 runs (54 atoms, 12 k-points): 77 s (bands at 56 k-points) and 2.4 min (bands at 99 k-points) on 16 vCPUs (AMD EPYC).", "r²SCAN single point with band energies (54 atoms, 12 k-points, bands at 1 k-point): 54 s on 4 vCPUs (AMD EPYC).", "Together these used 3.2 vCPU-hours."]}}